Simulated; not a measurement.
{"formula": "C9H12BNO4", "space_group": "P2_1", "property": "electric field gradients and quadrupole couplings", "method": {"name": "r²SCAN+rVV10", "program": "dft", "known_error": "In our tests on 74 crystals, 83 quadrupole couplings of various elements lay typically 10% from the measured ones, and within 25% four times in five, though small ones can be far off."}, "notes": ["The gradients are for atoms at rest. Vzz is the tensor's principal value of largest size. A coupling is the size of eQVzz/h, for the isotope's tabulated quadrupole moment Q (Stone, IAEA, INDC(NDS)-0833, 2021). A site's number counts its element's sites in the structure's order.", "Our tests had no ²H, and no ¹⁴N in a molecule. Where water or a CH₃, NH₃ or NH₄ group turns, a measured coupling is an average, and can be far smaller.", "The remaining notes are on the crystal's structure and ground state.", "In a crystal of molecules, the gap in r²SCAN+rVV10 was typically 35 to 45% narrower than by G₀W₀ in our tests."], "caution": "Some of these results are doubtful; see the notes after them.", "values": {"sites": {"C1": {"Vzz_1e21_V_per_m2": 2.81, "asymmetry": 0.16}, "C2": {"Vzz_1e21_V_per_m2": 3.74, "asymmetry": 0.19}, "C3": {"Vzz_1e21_V_per_m2": 3.47, "asymmetry": 0.04}, "C4": {"Vzz_1e21_V_per_m2": 3.49, "asymmetry": 0.13}, "C5": {"Vzz_1e21_V_per_m2": 1.14, "asymmetry": 0.89}, "C6": {"Vzz_1e21_V_per_m2": 3.1, "asymmetry": 0.36}, "C7": {"Vzz_1e21_V_per_m2": 3.43, "asymmetry": 0.44}, "C8": {"Vzz_1e21_V_per_m2": 2.99, "asymmetry": 0.1}, "C9": {"Vzz_1e21_V_per_m2": 3.35, "asymmetry": 0.1}, "H1": {"Vzz_1e21_V_per_m2": 2.71, "asymmetry": 0.03, "isotope": "2H", "quadrupole_coupling_size_MHz": 0.187, "highest_NQR_line_MHz": 0.142}, "H2": {"Vzz_1e21_V_per_m2": 2.69, "asymmetry": 0.05, "isotope": "2H", "quadrupole_coupling_size_MHz": 0.186, "highest_NQR_line_MHz": 0.141}, "H3": {"Vzz_1e21_V_per_m2": 2.8, "asymmetry": 0.04, "isotope": "2H", "quadrupole_coupling_size_MHz": 0.193, "highest_NQR_line_MHz": 0.147}, "H4": {"Vzz_1e21_V_per_m2": 2.88, "asymmetry": 0.06, "isotope": "2H", "quadrupole_coupling_size_MHz": 0.199, "highest_NQR_line_MHz": 0.152}, "H5": {"Vzz_1e21_V_per_m2": 2.67, "asymmetry": 0.05, "isotope": "2H", "quadrupole_coupling_size_MHz": 0.184, "highest_NQR_line_MHz": 0.141}, "H6": {"Vzz_1e21_V_per_m2": 2.32, "asymmetry": 0.04, "isotope": "2H", "quadrupole_coupling_size_MHz": 0.161, "highest_NQR_line_MHz": 0.122}, "H7": {"Vzz_1e21_V_per_m2": 2.71, "asymmetry": 0.06, "isotope": "2H", "quadrupole_coupling_size_MHz": 0.187, "highest_NQR_line_MHz": 0.143}, "H8": {"Vzz_1e21_V_per_m2": 2.86, "asymmetry": 0.07, "isotope": "2H", "quadrupole_coupling_size_MHz": 0.198, "highest_NQR_line_MHz": 0.152}, "H9": {"Vzz_1e21_V_per_m2": 2.82, "asymmetry": 0.04, "isotope": "2H", "quadrupole_coupling_size_MHz": 0.195, "highest_NQR_line_MHz": 0.148}, "H10": {"Vzz_1e21_V_per_m2": 4.19, "asymmetry": 0.07, "isotope": "2H", "quadrupole_coupling_size_MHz": 0.29, "highest_NQR_line_MHz": 0.222}, "H11": {"Vzz_1e21_V_per_m2": 2.82, "asymmetry": 0.06, "isotope": "2H", "quadrupole_coupling_size_MHz": 0.195, "highest_NQR_line_MHz": 0.149}, "H12": {"Vzz_1e21_V_per_m2": 2.61, "asymmetry": 0.05, "isotope": "2H", "quadrupole_coupling_size_MHz": 0.181, "highest_NQR_line_MHz": 0.138}, "B": {"Vzz_1e21_V_per_m2": 3.01, "asymmetry": 0.43, "Vzz_axis": "at 89° to its shortest bond (to O)", "isotope": "11B", "quadrupole_coupling_size_MHz": 2.96, "highest_NQR_line_MHz": 1.52}, "O1": {"Vzz_1e21_V_per_m2": 9.2, "asymmetry": 0.18, "isotope": "17O", "quadrupole_coupling_size_MHz": 5.7, "highest_NQR_line_MHz": 1.7}, "O2": {"Vzz_1e21_V_per_m2": -12.9, "asymmetry": 0.57, "isotope": "17O", "quadrupole_coupling_size_MHz": 8.01, "highest_NQR_line_MHz": 2.27}, "O3": {"Vzz_1e21_V_per_m2": -12.2, "asymmetry": 0.5, "isotope": "17O", "quadrupole_coupling_size_MHz": 7.55, "highest_NQR_line_MHz": 2.17}, "O4": {"Vzz_1e21_V_per_m2": 11.7, "asymmetry": 0.36, "isotope": "17O", "quadrupole_coupling_size_MHz": 7.26, "highest_NQR_line_MHz": 2.13}, "N": {"Vzz_1e21_V_per_m2": 2.39, "asymmetry": 0.38, "isotope": "14N", "quadrupole_coupling_size_MHz": 1.18, "highest_NQR_line_MHz": 0.998}}}, "structure": {"cell": {"a": 5.253, "b": 7.122, "c": 12.051, "beta": 104.43}, "sites": [["C", "2a", 0.028, 0, 0.1178], ["C", "2a", 0.047, 0.0477, 0.4921], ["C", "2a", 0.0658, 0.9974, 0.0078], ["C", "2a", 0.1042, 0.0904, 0.376], ["C", "2a", 0.1586, 0.9016, 0.3259], ["C", "2a", 0.2044, 0.9102, 0.2081], ["C", "2a", 0.2826, 0.9058, 0.984], ["C", "2a", 0.4227, 0.8218, 0.1859], ["C", "2a", 0.4603, 0.8201, 0.0758], ["H", "2a", -0.0107, 0.8113, 0.3242], ["H", "2a", 0.0651, 0.6604, 0.6791], ["H", "2a", 0.0751, 0.5663, 0.0615], ["H", "2a", 0.1442, 0.5687, 0.8669], ["H", "2a", 0.1653, 0.993, 0.6983], ["H", "2a", 0.2985, 0.3424, 0.43], ["H", "2a", 0.3275, 0.8354, 0.3843], ["H", "2a", 0.3666, 0.2502, 0.9374], ["H", "2a", 0.3654, 0.2565, 0.311], ["H", "2a", 0.3557, 0.253, 0.1109], ["H", "2a", 0.4395, 0.2514, 0.7446], ["H", "2a", 0.5046, 0.1553, 0.4356], ["B", "2a", 0.312, 0.9019, 0.8576], ["O", "2a", 0.1243, 0.9849, 0.7748], ["O", "2a", 0.1904, 0.5189, 0.509], ["O", "2a", 0.2415, 0.0324, 0.5765], ["O", "2a", 0.4827, 0.3119, 0.1731], ["N", "2a", 0.3339, 0.2192, 0.3892]], "relaxed_in": "r²SCAN+rVV10", "starting_structure": "a measured one from the Crystallography Open Database"}, "ground_state": {"method": "r²SCAN+rVV10", "program": "dft", "energy_above_hull_meV_per_atom": 143, "magnetic_order": "none"}, "notes_on_the_results": {"notes": ["By Löwdin's projections, B's p orbital along the axis of Vzz holds 0.50 electrons, and the two across it 0.66 each on average. These counts move charge from anions to cations, so they compare only between sites with like neighbours, and to about 0.03 electron. In our tests an imbalance of under 0.2 electron followed the gradient poorly.", "Where the asymmetry is near 1, Vzz's sign and axis say little.", "The remaining notes are on the crystal's structure and ground state.", "Its volume ends 6% smaller than in the measured structure from which it began. The calculation leaves out thermal and zero-point expansion."]}, "run_times": {"this_property": ["r²SCAN+rVV10 single point with electric field gradients (54 atoms, 96 k-points): 20 s on 16 vCPUs (AMD EPYC).", "r²SCAN+rVV10 single point (54 atoms, 96 k-points): 38 s on 16 vCPUs (AMD EPYC).", "Together these used 15 vCPU-minutes."]}}